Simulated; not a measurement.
{"formula": "PbB4O7", "space_group": "Pmn2_1", "property": "point defect", "of": {"defect": "Nd on Pb's site"}, "method": {"name": "HSE06 supercell at one k-point, with the atoms held where r²SCAN left them after a search in PBEsol, and corrected for its size, with the 4f electrons of Nd held in the core, as many as Nd³⁺ has", "program": "VASP 6.6.1, with our DFT code for the band gap and the permittivities, and pydefect 0.10.1 for the correction", "known_error": "This sort of defect wasn't checked systematically, but donors' levels deeper than 0.1 eV were 0.3 eV from measured ones on average, and anion vacancies' 0.5 eV; any level at which the 4f shell of Nd gains or loses an electron is missing, and so is any charge that needs one."}, "notes": ["Charges from +1 to −1 were calculated, in a supercell of 120 atoms whose images lie 9.6 Å apart. There, at one mean-value k-point, away from Γ, VASP relaxed eleven defect structures with PBEsol, and then, with r²SCAN, the best at each charge that the defect held. A relaxation stops, often at its first step in the second functional, once it is predicted to gain under 4 meV more in the first or 8 meV in the second, and that gain is counted. One that runs out of steps may have up to 50 meV left. The size correction (after Kumagai and Oba) uses a static permittivity of 12 to 22 by axis.", "Only the nearest neighbours are listed, so longer bonds may be left out.", "In such a compound of Pb, HSE06's gap may be too wide as well as too narrow, and the levels' depths err with it.", "The remaining notes are on the crystal's structure and ground state.", "The gap in r²SCAN is typically 20 to 30% too narrow, by our tests.", "With spin–orbit coupling a gap in r²SCAN is usually too narrow, so it needn't be nearer the real one than the gap without."], "caution": "Some of these results are doubtful; see the notes after them.", "values": {"host_band_gap_eV": 5.63, "stable_charges": [1, 0], "further_charges_may_be_stable": true, "transition_levels": [{"charges": "+1/0", "above_valence_band_eV": null, "below_conduction_band_eV": null}]}, "structure": {"cell": {"a": 10.858, "b": 4.46, "c": 4.249}, "sites": [["Pb", "2a", 0, 0.1962, 0], ["B", "4b", 0.1221, 0.6741, 0.4926], ["B", "4b", 0.2485, 0.8233, 0.9653], ["O", "2a", 0, 0.7641, 0.3852], ["O", "4b", 0.1367, 0.7304, 0.8245], ["O", "4b", 0.1446, 0.3609, 0.419], ["O", "4b", 0.2194, 0.872, 0.3197]], "relaxed_in": "r²SCAN", "starting_structure": "a measured one from the Crystallography Open Database"}, "ground_state": {"method": "r²SCAN", "program": "our DFT code", "energy_above_hull_meV_per_atom": 0, "magnetic_order": "none"}, "notes_on_the_results": {"notes": ["VASP then ran HSE06 on two of the defect's structures and on the perfect cell, with the atoms held. Those are the states that were stable in r²SCAN or might become so, and the hybrid hasn't tested any other charge. The valence-band top is the perfect cell's highest level, moved by r²SCAN's step from its k-point to the true top, and the gap of 5.6 eV is HSE06's by our DFT code. These values leave out spin–orbit coupling, which narrows the ground state's gap by 0.58 eV.", "As the Fermi level rises through the gap, the defect's charge goes from +1 to 0. (+1/0) isn't settled: at a charge of 0, the study in r²SCAN, with self-interaction taken out, traps its electron, and the hybrid binds it less than that study does, and by under 0.6 eV if at all, on a structure from that study. It isn't known whether the defect can turn negative.", "Counting from the valence-band top, the study from r²SCAN's energies, in the same gap, has (+1/0) at 4.96 eV. That study's energy at a charge of 0 isn't plain r²SCAN's, whose self-interaction tends to spread a carrier. The trapped electron's energy is taken from its orbital, as calculated in the same structure without that carrier.", "At a charge of +1, it has 10 O at 2.45 to 2.92 Å, where Pb had 10 O at 2.48 to 3.02 Å.", "With self-interaction taken out, the study in r²SCAN traps an electron 0.66 eV from the conduction-band bottom, at a charge of 0. Methods can differ by half an eV or more on such a carrier, even on one structure.", "The 4f electrons of Nd are held in the core, so any band edge, level or trapping that they would bring is left out. At a charge of −1 the extra electrons spread widely from each of the search's usual starting structures that settled in PBEsol, whose conduction band lies too low. So four distorted starting structures were relaxed again at a k-point where that band lies 0.49 eV higher. The lowest structure that kept those electrons localised was relaxed in r²SCAN at the usual k-point, and kept them there too.", "These further numbers aren't settled. A state at a charge of 0 isn't counted, since a carrier is bound less than in r²SCAN with its self-interaction taken out. If it is counted, then by HSE06's own states, at +1 and 0, (+1/0) lies 0.02 eV below the conduction-band bottom.", "No starting structure put a second electron into the first one's distortion, so a state with two may lie lower than any here, which would deepen its level or add one."]}, "run_times": {"this_property": ["Our DFT code, r²SCAN single point (24 atoms, 60 k-points): 11 s on 4 vCPUs (AMD EPYC).", "Our DFT code, HSE06 single point with band energies (24 atoms, 36 k-points, bands at 3 k-points): 42 s on 16 vCPUs (AMD EPYC).", "Our DFT code, r²SCAN single point with band energies (24 atoms, 147 k-points, bands at 4 k-points): 23 s on 4 vCPUs (Intel Xeon).", "Our DFT code, r²SCAN DFPT Γ-point phonons, permittivity and Born charges with their ground state (24 atoms, 60 k-points, further k-points of its own for the field's response): 50 s on 16 vCPUs (AMD EPYC).", "pydefect, finite-size charge corrections, 18 runs: 1 to 4 s each on 4 vCPUs (AMD EPYC), summing to 34 s.", "Its runs, timed or not, include those on the perfect crystal, and the semilocal search for the defect's structures."]}}